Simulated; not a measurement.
{"formula": "Zn2Fe3VO8", "space_group": "C2/m", "property": "a calculation that gave no result", "of": {"calculation": "a slab", "settings": {"faces": 3, "most_electrons": 3000, "hybrid_electrons": 1200, "states": true, "thickness": 12, "hybrid": true}, "face": "(1 0 0)", "cut": "2 of 2"}, "method": {"name": "a slab, for the crystal as relaxed in r²SCAN+U (U = 2.5 eV on Fe and 1 eV on V)", "program": "dft"}, "notes": ["The remaining notes are on the crystal's structure and ground state.", "In our tests on oxides, the gap in r²SCAN with a U missed measured ones by 0.5 eV on average, and was about as often too wide as too narrow.", "r²SCAN+U can choose the wrong magnetic order, or give one to a crystal that really has none.", "With a U, an order of the d orbitals can distort a crystal far more than it really does."], "caution": "Some of these results are doubtful; see the notes after them.", "structure": {"cell": {"a": 10.323, "b": 5.95, "c": 5.955, "beta": 124.81}, "sites": [["Zn", "4i", 0.3736, 0, 0.1227], ["Fe", "2a", 0, 0, 0], ["Fe", "4f", 0.25, 0.25, 0.5], ["V", "2c", 0, 0, 0.5], ["O", "4i", 0.238, 0, 0.2571], ["O", "4i", 0.2421, 0, 0.7215], ["O", "8j", 0.0087, 0.2288, 0.2628]], "relaxed_in": "r²SCAN+U (U = 2.5 eV on Fe and 1 eV on V)", "starting_structure": "a guess, made by putting other elements into another crystal's structure, and relaxing or resizing it with learned potentials"}, "ground_state": {"method": "r²SCAN+U", "program": "dft", "energy_above_hull_meV_per_atom": 0, "magnetic_order": "antiferromagnetic", "kind_of_order_is_decided_in_this_method": false}, "notes_on_the_results": {"notes": ["Those differ slightly, which adds to the error of any difference between the runs, and can by itself fail a check.", "The slab of (1 0 0) gave no values. A run needed more time or memory than it was given.", "The remaining notes are on the crystal's structure and ground state.", "The crystal's structure is within 0.1 Å of space group R-3m.", "The crystal's relaxation began in space group R-3m with 14 atoms in the primitive cell, and didn't keep that symmetry.", "The magnetic order is undecided, since the lowest states are too close to rank with confidence.", "The gap depends on the order: in r²SCAN+U and on the same k-points, another state, with a net moment of 13.0 μB per formula unit, has a gap that is 0.40 eV narrower."]}, "run_times": {"this_calculation": ["The learned potential PET-OMat, first guess at the structure, which DFT may not use (28 atoms): 9 s on 4 vCPUs (AMD EPYC).", "The learned potential PET-OMat, screening and relaxations of candidate slabs, 4 runs: from 80 s (at most 96 atoms, 1 face) to 7.9 min (at most 200 atoms, 6 faces) on 16 vCPUs (AMD EPYC), summing to 18 min.", "r²SCAN+U single point, 14 runs (spin-polarised): from 34 s (28 atoms, 105 k-points) to 46 min (140 atoms, 15 k-points, cell with vacuum) on 16 vCPUs, summing to 2.5 h.", "r²SCAN+U single point (140 atoms, 60 k-points, spin-polarised, cell with vacuum): 2.4 h on 32 vCPUs (Intel Xeon).", "r²SCAN+U relaxation in a fixed cell, 10 runs (spin-polarised): from 2.2 min (28 atoms, 120 k-points, 6 steps) to 53 min (84 atoms, 49 k-points, cell with vacuum, 9 steps) on 16 vCPUs, summing to 2.0 h.", "r²SCAN+U single point with band energies, 2 runs (spin-polarised): 19 s (28 atoms, 64 k-points, bands at 1 k-point) and 13 min (140 atoms, 15 k-points, bands at 22 k-points, cell with vacuum) on 16 vCPUs (AMD EPYC).", "r²SCAN+U single point with band energies (28 atoms, 24 k-points, bands at 1 k-point, spin-polarised): 30 s on 4 vCPUs (AMD EPYC).", "HSE06 single point with band energies (28 atoms, 24 k-points, bands at 2 k-points, spin-polarised): 1.7 min on 16 vCPUs (AMD EPYC).", "HSE06 single point, with its SCF unconverged, 2 runs (84 atoms, 6 k-points, spin-polarised, cell with vacuum): 52 to 64 min each on 32 vCPUs (Intel Xeon).", "HSE06 single point, with its SCF unconverged (56 atoms, 16 k-points, spin-polarised, cell with vacuum): 42 min on 16 vCPUs (Intel Xeon).", "r²SCAN+U single point, 2 runs (spin-polarised, cell with vacuum): 2.1 h (140 atoms, 15 k-points) and 4.4 h (84 atoms, 100 k-points) on 32 vCPUs.", "r²SCAN+U single point (84 atoms, 25 k-points, spin-polarised, cell with vacuum): 3.7 h on 16 vCPUs (Intel Xeon).", "r²SCAN+U single point, out of memory, 3 runs (spin-polarised, cell with vacuum): from 13 s (84 atoms, 25 k-points) to 2.4 min (140 atoms, 50 k-points) on 32 vCPUs (Intel Xeon), summing to 3.0 min.", "r²SCAN+U single point, with its SCF unconverged (84 atoms, 25 k-points, spin-polarised, cell with vacuum): 3.4 h on 16 vCPUs (AMD EPYC).", "r²SCAN+U single point, with its SCF unconverged (84 atoms, 100 k-points, spin-polarised, cell with vacuum): 9.4 h on 32 vCPUs (Intel Xeon).", "HSE06 single point, unfinished (56 atoms, 16 k-points, spin-polarised, cell with vacuum): 20 h on 16 vCPUs (Intel Xeon).", "Together these used 1170 vCPU-hours."]}}